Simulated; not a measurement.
{"formula": "LaFe2Co2B", "space_group": "Cmm2", "property": "orbital make-up of the electronic states", "method": {"name": "r²SCAN, with Löwdin's projections of the states", "program": "our DFT code", "known_error": "In our tests on 61 crystals, our DFT code and VASP agreed within 0.05 eV on a centre and 1 point on a share nine times in ten, but another choice of orbitals often changes a share by 10 to 60% of itself, and typically moves a centre by 0.1 eV, or by 0.3 for an early metal's d and 0.7 for a metal's p."}, "notes": ["Our DFT code projects the states on free atoms' orbitals, made orthogonal by Löwdin's method, and our own script averages over energy, so counts and shares are approximate.", "A shell's centre is the mean energy of the middle 80% of its filled states, over all its element's atoms, and its marks are the means around their 10% and 90% points. Its count includes its share of the bonds, so a formally empty shell has one too.", "Energies are from the Fermi level, and states are counted down to −12 eV, or −17 for La 5d and B 2p. A shell may have gaps between its marks, so its centre is a mean and needn't be a level. Weight in a distant band can pull a mark far out, and the centre too.", "Densities of states are of both spins, and are converged to about 5%, except beside narrow peaks and in dips. Those at the Fermi level are averaged over about 0.1 eV, so beside a steep edge they take in its tail.", "The rest of the states lies in shells that aren't named, such as most elements' outer s, or in no orbital, as between the atoms. Most metals' empty p shells aren't projected on, so their neighbours' counts and shares take in part of that weight.", "The d shell of La is wide enough to take in part of the neighbours' states, so its weight in the filled states and at the Fermi level can be too high.", "The f shell of La is empty in the free atom, so its count is mixed in from other states, and its weight in the filled states and at the Fermi level depends much on the projection.", "The remaining notes are on the crystal's structure and ground state.", "r²SCAN puts the magnetic metals Cr, Fe and Co too low in energy beside many of their compounds, so one that has been made can seem unstable, most of all where that element is among its competing phases.", "r²SCAN can give a metal moments that are too large, or that the real one lacks, and can choose the wrong order."], "structure": {"cell": {"a": 5.292, "b": 8.953, "c": 6.903}, "sites": [["La", "2a", 0, 0, 0], ["La", "2a", 0, 0, 0.4867], ["Fe", "4c", 0.25, 0.25, 0.7097], ["Fe", "4e", 0, 0.3356, 1.0073], ["Co", "2b", 0, 0.5, 0.2861], ["Co", "2b", 0, 0.5, 0.7097], ["Co", "4c", 0.25, 0.25, 0.2898], ["B", "4e", 0, 0.3342, 0.4942]], "relaxed_in": "r²SCAN", "starting_structure": "a guess, made by putting other elements into another crystal's structure, and relaxing or resizing it with learned potentials"}, "values": {"filled_shells": {"La 5d": {"electrons_per_atom": 2.5, "centre_eV": -2.7, "lower_mark_eV": -6.2, "upper_mark_eV": -0.6}, "La 4f": {"electrons_per_atom": 0.2, "centre_eV": -1.84, "lower_mark_eV": -4.2, "upper_mark_eV": -0.3}, "Fe 3d": {"electrons_per_atom": 6.7, "centre_eV": -2.72, "lower_mark_eV": -4.4, "upper_mark_eV": -0.8}, "Co 3d": {"electrons_per_atom": 7.8, "centre_eV": -2.22, "lower_mark_eV": -4.1, "upper_mark_eV": -0.7}, "B 2p": {"electrons_per_atom": 2.8, "centre_eV": -3.59, "lower_mark_eV": -6.2, "upper_mark_eV": -0.9}}, "states_at_the_fermi_level_per_eV_per_atom": 0.46, "mean_states_per_eV_per_atom_in_ranges_from_the_fermi_level": {"−1.5 to 0 eV": 1.02, "−0.3 to 0 eV": 0.73, "0 to 0.3 eV": 0.41, "0 to 1.5 eV": 0.75}, "shares_at_the_fermi_level_percent": {"Co 3d": 47, "Fe 3d": 22, "La 5d": 10, "B 2p": 5, "La 4f": 2, "the rest": 13}, "states_at_the_fermi_level_per_eV_per_atom_of_its_element": {"La 5d": 0.27, "La 4f": 0.059, "Fe 3d": 0.31, "Co 3d": 0.65, "B 2p": 0.15}}, "ground_state": {"method": "r²SCAN", "program": "our DFT code", "energy_above_hull_meV_per_atom": 175, "magnetic_order": "antiferromagnetic"}, "notes_on_the_results": {"notes": ["Within 1.5 eV of the Fermi level the density of states, per eV and atom and averaged over about 0.1 eV, is highest (1.38) at the lower end of that range. Within 1.5 eV of the Fermi level it is lowest (0.34) at +0.10 eV."]}, "run_times": {"this_property": ["Our DFT code, r²SCAN single point with density of states (24 atoms, 192 k-points, 1,125-point k-mesh for the density of states, spin-polarised): 6.0 min on 16 vCPUs (AMD EPYC)."]}}